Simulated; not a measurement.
{"material": "amorphous Ga₀.₈Al₀.₂O₁.₅ on GaAs", "family": "amorphous insulators on silicon, germanium and other cubic channels", "design": {"channel": "GaAs", "host": "Ga", "guest": "Al", "share": 0.2, "nitrogen": 0}, "what": "one cell of amorphous Ga₀.₈Al₀.₂O₁.₅", "formula": "Al10Ga40O75", "method": "Quenched from the melt with the learned potential PET-MAD, which also gave the vibrations, and relaxed with its cell in r²SCAN (our DFT code). The gap with vibrations is from one snapshot, so its difference from the gap at rest is noisy. A gap is at Γ. It passes over one filled level for every 20 anions, and up to as many empty ones that are spread over fewer than ten atoms. The optical permittivity is from r²SCAN in VASP.", "check_against_measurements": {"summary": "This method failed its check, against internal photoemission from one group on 12 channels and photoemission from seven groups on silicon. Between channels, a change in the insulator's conduction edge over the channel's valence edge was 0.68 eV off (root mean square), where 0.5 was allowed and predicting no change gives 0.70. A change of insulator was 0.69 eV off for electrons, against 0.64, and 0.87 for holes, against 0.92. Without silica, both were about twice as far off as predicting no change. Against internal photoemission, the conduction edges of insulators other than silica lay 0.5 eV too low on silicon, on average, and 0.5 eV too high on germanium. Barriers for holes were 0.7 eV too high on average, and Al₂O₃'s and HfO₂'s on silicon 0.9 to 2.3 eV too high. Nine of the alloy channels weren't compared, SiGe among them. The channel's gap, which the barrier for electrons subtracts, is unchecked, as are the density, the permittivity and the bonds.", "properties": {}}, "caveats": ["By our own rule, a cell is partly crystallised if its cations' strongest Bragg peak is over half a perfect crystal's. Glassy ones have 0.15 to 0.4 of it, and some lie between.", "The hybrid's gaps of these glasses can miss those of real films by about 2 eV either way. Silica's is 9.9 eV against a measured 8.9 (Afanas'ev and Stesmans, 2000)."], "quench_ps": 13.8, "partly_crystallised": false, "density_g_cm3": 4.508, "optical_permittivity_zz": 3.231, "gap_ev": {"r2scan": 2.864, "hse06": 4.027, "dielectric_dependent_pbe0": 5.371, "dielectric_dependent_pbe0_with_vibrations": 5.126}, "cations": {"Al": {"anions_around": 4.4, "median_bond_angstrom": 1.793}, "Ga": {"anions_around": 4.425, "median_bond_angstrom": 1.887}}, "largest_force_left_ev_angstrom": 0.041, "structure_from_learned_potential": {"lattice_angstrom": [[11.624, 0.0, 0.0], [0.0, 11.624, 0.0], [0.0, 0.0, 11.624]], "sites_fractional": [["O", 0.0918, 0.6531, 0.7802], ["O", 0.9538, 0.3223, 0.9401], ["O", 0.2552, 0.8214, 0.8077], ["O", 0.4193, 0.1271, 0.3557], ["Ga", 0.5837, 0.7354, 0.8921], ["O", 0.682, 0.3461, 0.9435], ["Ga", 0.397, 0.3823, 0.6877], ["O", 0.2738, 0.2991, 0.7304], ["Al", 0.9653, 0.3709, 0.5652], ["O", 0.99, 0.3099, 0.1955], ["O", 0.2757, 0.7527, 0.4377], ["O", 0.7381, 0.1216, 0.5605], ["Ga", 0.4615, 0.0581, 0.0201], ["O", 0.136, 0.7232, 0.2454], ["Ga", 0.3558, 0.6188, 0.4968], ["O", 0.3334, 0.5893, 0.8697], ["Ga", 0.1728, 0.5997, 0.9044], ["Al", 0.5533, 0.4061, 0.52], ["Ga", 0.755, 0.8022, 0.0946], ["Al", 0.2127, 0.8652, 0.5122], ["Ga", 0.4862, 0.8787, 0.4899], ["Ga", 0.2771, 0.2554, 0.3431], ["Ga", 0.1557, 0.2663, 0.6112], ["Ga", 0.7147, 0.0764, 0.8612], ["O", 0.8601, 0.9608, 0.4999], ["Ga", 0.603, 0.1666, 0.6245], ["Ga", 0.9768, 0.8575, 0.5292], ["O", 0.7661, 0.4541, 0.2561], ["Al", 0.3083, 0.8382, 0.9502], ["O", 0.9769, 0.5792, 0.2857], ["O", 0.9381, 0.7467, 0.418], ["Ga", 0.8381, 0.8473, 0.8277], ["O", 0.5913, 0.323, 0.3999], ["O", 0.2094, 0.5183, 0.1776], ["Ga", 0.3456, 0.7018, 0.7507], ["O", 0.8505, 0.4935, 0.0576], ["Ga", 0.7427, 0.9634, 0.6043], ["Ga", 0.2196, 0.1017, 0.0497], ["O", 0.8575, 0.5261, 0.8489], ["O", 0.5158, 0.2947, 0.6169], ["O", 0.5981, 0.5835, 0.9404], ["O", 0.714, 0.6472, 0.7079], ["Ga", 0.5744, 0.186, 0.3251], ["Ga", 0.9171, 0.2576, 0.7947], ["O", 0.1115, 0.5879, 0.4654], ["O", 0.726, 0.9467, 0.7642], ["O", 0.9047, 0.4492, 0.4525], ["O", 0.2489, 0.9385, 0.2424], ["O", 0.6261, 0.0536, 0.9922], ["O", 0.8069, 0.9526, 0.0883], ["O", 0.4574, 0.7969, 0.9752], ["Ga", 0.4548, 0.5123, 0.9379], ["Ga", 0.6036, 0.7098, 0.623], ["O", 0.6834, 0.4796, 0.5311], ["O", 0.3276, 0.5341, 0.367], ["O", 0.3337, 0.9456, 0.5477], ["O", 0.168, 0.1483, 0.2933], ["O", 0.4459, 0.8913, 0.3402], ["O", 0.4474, 0.2145, 0.9691], ["Ga", 0.2827, 0.7865, 0.2854], ["O", 0.6901, 0.0714, 0.3031], ["Ga", 0.4385, 0.2789, 0.1202], ["Ga", 0.9661, 0.9414, 0.0607], ["Ga", 0.3655, 0.5091, 0.2128], ["O", 0.6342, 0.8566, 0.5584], ["Ga", 0.8257, 0.5364, 0.6915], ["O", 0.4374, 0.4478, 0.0797], ["O", 0.2768, 0.2173, 0.5106], ["Al", 0.859, 0.5603, 0.1915], ["O", 0.9261, 0.8355, 0.699], ["O", 0.607, 0.1637, 0.7825], ["O", 0.8649, 0.3633, 0.6812], ["O", 0.9773, 0.8679, 0.9151], ["O", 0.476, 0.4055, 0.8226], ["O", 0.1005, 0.9321, 0.4374], ["O", 0.1735, 0.2415, 0.9951], ["Ga", 0.7077, 0.0864, 0.1344], ["O", 0.4331, 0.484, 0.5706], ["Ga", 0.0378, 0.2398, 0.3428], ["Ga", 0.0755, 0.8102, 0.7705], ["Ga", 0.9908, 0.2217, 0.0588], ["Ga", 0.163, 0.5117, 0.3365], ["O", 0.822, 0.1939, 0.105], ["O", 0.7334, 0.7811, 0.9307], ["O", 0.9442, 0.5982, 0.6058], ["Al", 0.9714, 0.479, 0.9502], ["Ga", 0.0922, 0.0018, 0.2952], ["O", 0.2196, 0.7322, 0.0146], ["Al", 0.9601, 0.5945, 0.4472], ["O", 0.0052, 0.8925, 0.2072], ["O", 0.0993, 0.4199, 0.6226], ["Al", 0.3869, 0.0091, 0.2533], ["O", 0.3493, 0.1283, 0.1423], ["O", 0.5023, 0.736, 0.753], ["O", 0.058, 0.0721, 0.0661], ["Al", 0.1518, 0.6453, 0.1196], ["Ga", 0.8214, 0.0968, 0.4059], ["O", 0.8112, 0.2593, 0.3648], ["Ga", 0.7542, 0.4037, 0.4112], ["O", 0.3821, 0.6944, 0.1975], ["O", 0.4835, 0.957, 0.1428], ["Ga", 0.1117, 0.5805, 0.6317], ["O", 0.3111, 0.9905, 0.9715], ["O", 0.9578, 0.0976, 0.3225], ["Ga", 0.7325, 0.491, 0.9461], ["O", 0.5776, 0.2091, 0.1688], ["Ga", 0.8291, 0.3101, 0.2108], ["O", 0.8642, 0.7137, 0.1696], ["O", 0.0702, 0.2225, 0.7494], ["O", 0.2724, 0.6247, 0.6358], ["Ga", 0.3738, 0.0949, 0.5137], ["O", 0.631, 0.7374, 0.1537], ["O", 0.5162, 0.0542, 0.559], ["Ga", 0.4918, 0.7964, 0.1429], ["Al", 0.9837, 0.7503, 0.269], ["O", 0.0504, 0.5941, 0.0206], ["O", 0.4841, 0.7127, 0.5189], ["O", 0.1161, 0.452, 0.8781], ["Ga", 0.1639, 0.3052, 0.852], ["O", 0.3755, 0.3411, 0.253], ["O", 0.8589, 0.1257, 0.8502], ["O", 0.0223, 0.2396, 0.5121], ["O", 0.1532, 0.3579, 0.3645], ["O", 0.1153, 0.8196, 0.6152], ["Ga", 0.56, 0.2813, 0.8787]]}, "structure_after_r2scan": {"lattice_angstrom": [[11.189, 0.04, -0.162], [0.04, 11.846, 0.15], [-0.162, 0.15, 11.84]], "sites_fractional": [["O", 0.1017, 0.6483, 0.7753], ["O", 0.9566, 0.3237, 0.9432], ["O", 0.263, 0.8283, 0.7902], ["O", 0.4248, 0.1037, 0.3599], ["Ga", 0.585, 0.743, 0.9011], ["O", 0.6751, 0.3625, 0.9684], ["Ga", 0.4084, 0.3884, 0.6939], ["O", 0.2879, 0.2922, 0.7278], ["Al", 0.9609, 0.3671, 0.567], ["O", 0.9708, 0.3103, 0.2017], ["O", 0.2795, 0.7548, 0.4333], ["O", 0.7461, 0.1293, 0.5571], ["Ga", 0.4591, 0.0571, 0.0123], ["O", 0.1332, 0.7243, 0.2339], ["Ga", 0.339, 0.6033, 0.4933], ["O", 0.3456, 0.6017, 0.8823], ["Ga", 0.18, 0.5977, 0.9034], ["Al", 0.5247, 0.3997, 0.503], ["Ga", 0.7575, 0.7984, 0.091], ["Al", 0.2147, 0.8648, 0.5063], ["Ga", 0.4694, 0.8353, 0.468], ["Ga", 0.2838, 0.2449, 0.3565], ["Ga", 0.1658, 0.2636, 0.6114], ["Ga", 0.7124, 0.082, 0.8579], ["O", 0.8366, 0.9444, 0.5111], ["Ga", 0.6147, 0.2055, 0.6173], ["Ga", 0.9696, 0.8554, 0.5243], ["O", 0.7665, 0.4641, 0.235], ["Al", 0.3038, 0.8496, 0.9364], ["O", 0.9883, 0.5638, 0.2947], ["O", 0.9441, 0.7422, 0.4131], ["Ga", 0.8505, 0.8735, 0.8394], ["O", 0.5413, 0.2586, 0.4609], ["O", 0.2139, 0.5184, 0.1712], ["Ga", 0.3563, 0.7003, 0.7535], ["O", 0.8685, 0.4983, 0.0531], ["Ga", 0.698, 0.9776, 0.6049], ["Ga", 0.2142, 0.1058, 0.0462], ["O", 0.8686, 0.5273, 0.8497], ["O", 0.5633, 0.3515, 0.6441], ["O", 0.6048, 0.5905, 0.9422], ["O", 0.7012, 0.5965, 0.6726], ["Ga", 0.5911, 0.1856, 0.3368], ["Ga", 0.9233, 0.2554, 0.801], ["O", 0.129, 0.5778, 0.4679], ["O", 0.7248, 0.9571, 0.7631], ["O", 0.8871, 0.4559, 0.4633], ["O", 0.2428, 0.9453, 0.2514], ["O", 0.6252, 0.0537, 0.986], ["O", 0.792, 0.9489, 0.113], ["O", 0.458, 0.816, 0.967], ["Ga", 0.4643, 0.51, 0.9507], ["Ga", 0.605, 0.7048, 0.6234], ["O", 0.6132, 0.4913, 0.433], ["O", 0.3318, 0.5458, 0.3505], ["O", 0.3502, 0.9347, 0.5331], ["O", 0.1646, 0.1532, 0.2985], ["O", 0.4485, 0.8669, 0.3179], ["O", 0.4536, 0.2141, 0.9732], ["Ga", 0.2806, 0.7921, 0.2814], ["O", 0.6896, 0.0587, 0.3133], ["Ga", 0.4374, 0.2677, 0.1218], ["Ga", 0.9551, 0.9576, 0.0808], ["Ga", 0.3665, 0.4788, 0.2178], ["O", 0.615, 0.8505, 0.5553], ["Ga", 0.8435, 0.5313, 0.6972], ["O", 0.4421, 0.4367, 0.0867], ["O", 0.284, 0.1985, 0.5153], ["Al", 0.8779, 0.5575, 0.1847], ["O", 0.9434, 0.8468, 0.7191], ["O", 0.6251, 0.1918, 0.7818], ["O", 0.8665, 0.3634, 0.6857], ["O", 0.9662, 0.8886, 0.9485], ["O", 0.4656, 0.408, 0.8378], ["O", 0.0944, 0.9412, 0.4453], ["O", 0.1918, 0.2449, 0.9884], ["Ga", 0.6944, 0.0767, 0.1423], ["O", 0.3867, 0.4518, 0.55], ["Ga", 0.0364, 0.2467, 0.3434], ["Ga", 0.0964, 0.8005, 0.7509], ["Ga", 0.9689, 0.2247, 0.0656], ["Ga", 0.157, 0.511, 0.3245], ["O", 0.8086, 0.1886, 0.1072], ["O", 0.7403, 0.7886, 0.9292], ["O", 0.9534, 0.6003, 0.6044], ["Al", 0.9878, 0.4761, 0.9515], ["Ga", 0.0899, 0.0125, 0.3045], ["O", 0.208, 0.7494, 0.9922], ["Al", 0.9692, 0.5935, 0.4496], ["O", 0.9978, 0.9051, 0.2252], ["O", 0.1016, 0.4148, 0.6218], ["Al", 0.3895, 0.0068, 0.2504], ["O", 0.3468, 0.1253, 0.1429], ["O", 0.5159, 0.7362, 0.7548], ["O", 0.0518, 0.0862, 0.0821], ["Al", 0.1841, 0.6587, 0.1122], ["Ga", 0.8178, 0.0784, 0.419], ["O", 0.7486, 0.2745, 0.3477], ["Ga", 0.7445, 0.4278, 0.3861], ["O", 0.3535, 0.7149, 0.1675], ["O", 0.4907, 0.9639, 0.1407], ["Ga", 0.1216, 0.5704, 0.6353], ["O", 0.3038, 0.9966, 0.9665], ["O", 0.9478, 0.1088, 0.3365], ["Ga", 0.7419, 0.4976, 0.9471], ["O", 0.5816, 0.2045, 0.1802], ["Ga", 0.8, 0.31, 0.2015], ["O", 0.8723, 0.7095, 0.1704], ["O", 0.0761, 0.2232, 0.7494], ["O", 0.2842, 0.6198, 0.6428], ["Ga", 0.4005, 0.0841, 0.5174], ["O", 0.6244, 0.7337, 0.1373], ["O", 0.5333, 0.0689, 0.6077], ["Ga", 0.485, 0.8046, 0.1382], ["Al", 0.9854, 0.7601, 0.2676], ["O", 0.0716, 0.5883, 0.0194], ["O", 0.4805, 0.6858, 0.5206], ["O", 0.1279, 0.4492, 0.8717], ["Ga", 0.1796, 0.3041, 0.8476], ["O", 0.3852, 0.3249, 0.262], ["O", 0.8651, 0.1282, 0.8655], ["O", 0.0221, 0.2457, 0.5092], ["O", 0.1605, 0.3584, 0.3613], ["O", 0.1153, 0.8, 0.5972], ["Ga", 0.5664, 0.2878, 0.886]]}, "run_times": ["r²SCAN and HSE06 on the channel's crystal in our DFT code (8 atoms): 46 s on 16 vCPUs (Intel Xeon).", "melt, quench and vibrations of the glass with PET-MAD, 6 runs (125 atoms): 2,249 to 2,821 s each on 4 vCPUs (AMD EPYC).", "r²SCAN relaxation of the glass in our DFT code, 6 runs (125 atoms): 115 to 425 s each on 16 vCPUs (AMD EPYC, Intel Xeon).", "levels of the glass in our DFT code, once with HSE06 and twice with dielectric-dependent PBE0, 6 runs (125 atoms): 427 to 849 s each on 16 vCPUs (AMD EPYC, Intel Xeon).", "melt and quench of the insulator on the channel with PET-MAD, 10 runs (250 atoms): 1,284 to 1,690 s each on 16 vCPUs (AMD EPYC).", "r²SCAN relaxation of the stack in our DFT code, 10 runs (250 atoms): 217 to 850 s each on 16 vCPUs (AMD EPYC, Intel Xeon)."]}